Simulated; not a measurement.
{"formula": "Bi2CoRhO6", "space_group": "P2_1/c", "property": "electric field gradients and quadrupole couplings", "method": {"name": "r²SCAN+U (U = 2.3 eV on Co)", "program": "dft", "known_error": "In our tests on 74 crystals, none a known magnet or with a U, 83 quadrupole couplings lay typically 10% from the measured ones, but small ones can be far off, and in four salts with nearly degenerate d orbitals Fe's Mössbauer splittings were mostly 1.6 to 3 times too large."}, "notes": ["The gradients are for atoms at rest. Vzz is the tensor's principal value of largest size. A coupling is the size of eQVzz/h, for the isotope's tabulated quadrupole moment Q (Stone, IAEA, INDC(NDS)-0833, 2021, and for Bi arXiv:2503.19488). A site's number counts its element's sites in the structure's order. The gradients are calculated with harder PAW data than usual, which can change the gradients at elements other than Bi by about a tenth.", "Spin–orbit coupling is left out, which can move the gradients at and beside Bi. In our tests it moved some heavy elements' by next to nothing, and Bi's in Bi₂Se₃ by over half.", "The gradients are those of the magnetic state, whose order, uneven filling of the orbitals or slight distortion can give a site a gradient or an asymmetry that the structure's symmetry forbids. Where it makes a site's atoms differ, the largest is given. An NQR line leaves out the hyperfine field of that order, which would split it.", "The remaining notes are on the crystal's structure and ground state.", "The magnetic orders were compared without spin–orbit coupling, which is strong on Rh, and can change which is lowest.", "r²SCAN+U can choose the wrong magnetic order, or give one to a crystal that really has none."], "caution": "Some of these results are doubtful; see the notes after them.", "values": {"sites": {"Bi": {"Vzz_1e21_V_per_m2": -8.27, "asymmetry": 0.83, "Vzz_axis": "at 42° to its shortest bond (to O)", "isotope": "209Bi", "quadrupole_coupling_size_MHz": 84.4, "highest_NQR_line_MHz": 13.2}, "Co": {"Vzz_1e21_V_per_m2": 10.0, "asymmetry": 0.2, "isotope": "59Co", "quadrupole_coupling_size_MHz": 102, "highest_NQR_line_MHz": 21.8}, "Rh": {"Vzz_1e21_V_per_m2": -2.67, "asymmetry": 0.73}, "O1": {"Vzz_1e21_V_per_m2": 5.09, "asymmetry": 0.93, "isotope": "17O", "quadrupole_coupling_size_MHz": 3.15, "highest_NQR_line_MHz": 0.843}, "O2": {"Vzz_1e21_V_per_m2": 5.51, "asymmetry": 0.43, "isotope": "17O", "quadrupole_coupling_size_MHz": 3.41, "highest_NQR_line_MHz": 0.99}, "O3": {"Vzz_1e21_V_per_m2": 5.73, "asymmetry": 0.24, "isotope": "17O", "quadrupole_coupling_size_MHz": 3.54, "highest_NQR_line_MHz": 1.05}}}, "structure": {"cell": {"a": 5.45, "b": 5.788, "c": 9.409, "beta": 124.4}, "sites": [["Bi", "4e", 0.2434, 0.0628, 0.735], ["Co", "2a", 0, 0, 0], ["Rh", "2d", 0.5, 0, 0.5], ["O", "4e", 0.1486, 0.0415, 0.2547], ["O", "4e", 0.2095, 0.6782, 0.0298], ["O", "4e", 0.37, 0.2168, 0.0632]], "relaxed_in": "r²SCAN+U (U = 2.3 eV on Co)", "starting_structure": "a calculated one from the Open Quantum Materials Database"}, "ground_state": {"method": "r²SCAN+U", "program": "dft", "energy_above_hull_meV_per_atom": 49, "magnetic_order": "ferrimagnetic"}, "notes_on_the_results": {"notes": ["By Löwdin's projections, Bi's p orbital along the axis of Vzz holds 0.56 electrons, and the two across it 0.54 each on average. These counts move charge from anions to cations, so they compare only between sites with like neighbours, and to about 0.03 electron. In our tests an imbalance of under 0.2 electron followed the gradient poorly.", "At Co, Rh, O1, O2 and O3, a coarser mesh of k-points may change the gradient by up to a quarter, or by 0.04 × 10²¹ V/m² where it is small.", "Where the asymmetry is near 1, Vzz's sign and axis say little.", "The remaining notes are on the crystal's structure and ground state.", "The electrons with a U may settle in several states, and this is the lowest that a search found in this cell.", "The crystal comes out as a metal with its U, which suits insulators: a U favours moments, and an order of charges or orbitals that would open a gap can be missed."]}, "run_times": {"this_property": ["r²SCAN+U single point with electric field gradients (20 atoms, 768 k-points, spin-polarised, 800 eV cutoff): 5.4 min on 32 vCPUs (AMD EPYC).", "r²SCAN+U single point with electric field gradients (20 atoms, 378 k-points, spin-polarised, 800 eV cutoff): 3.9 min on 16 vCPUs (AMD EPYC).", "r²SCAN+U single point (20 atoms, 512 k-points, spin-polarised): 3.0 min on 16 vCPUs (AMD EPYC).", "Together these used 4.7 vCPU-hours."]}}